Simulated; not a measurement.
{"formula": "LaPt3S4", "space_group": "Pm-3n", "property": "relaxed structure and formation energy", "method": {"name": "r²SCAN", "program": "our DFT code", "known_error": "On compounds other than oxides and halides in our tests, it missed measured formation enthalpies by 0.06 eV per atom and volumes by 1.6% on average. Its competing phases and elements may have used any of our builds. Put on one zero, their energies agreed within 0.13 meV per atom in nine of ten, but about one magnetic run in fifty ended in another state."}, "notes": ["A learned potential took the relaxation's first steps, and DFT finished it. No distortion of lower symmetry was looked for, except any that an order of spins or orbitals brings, so the crystal may be unstable against one.", "The values with spin–orbit coupling rest on a further run, with no atom moved. All the others leave it out. In our tests on six compounds, our DFT code and VASP differed by 0.01 eV per atom on average in the coupling's effect on the formation energy.", "The hull is built from a list of measured and predicted phases of these elements, in the same method. Most of those were relaxed by a learned potential and then loosely by DFT, which in a few left the potential's cell as it was.", "In our tests the cohesive energies of 22 transition metals missed by 0.4 eV per atom on average, and a compound carries its elements' errors in proportion.", "The states at the Fermi level are averaged over about 0.1 eV.", "The formation energy is relative to double hcp La, fcc Pt and orthorhombic S₈.", "Our list of phases has no other structure of this formula, so none was compared."], "structure": {"cell": {"a": 6.733}, "sites": [["La", "2a", 0, 0, 0], ["Pt", "6c", 0.25, 0, 0.5], ["S", "8e", 0.25, 0.25, 0.25]], "relaxed_in": "r²SCAN", "before_relaxation": {"source": "a guess, made by putting other elements into another crystal's structure, and relaxing or resizing it with learned potentials", "space_group": "Pm-3n", "cell": {"a": 6.725}, "sites": [["La", "2a", 0, 0, 0], ["Pt", "6c", 0.25, 0, 0.5], ["S", "8e", 0.25, 0.25, 0.25]]}}, "values": {"formation_energy_eV_per_atom": -1.081, "energy_above_hull_meV_per_atom": 49, "cohesive_energy_eV_per_atom": 5.18, "band_gap_eV": 0.0, "states_at_fermi_level_per_eV_per_atom": 0.45, "unenhanced_sommerfeld_coefficient_mJ_per_K2_per_mol_of_atoms": 1.07, "density_g_per_cm3": 9.27, "volume_Å3_per_atom": 19.08, "magnetic_order": "none", "formation_energy_with_spin_orbit_eV_per_atom": -1.056, "band_gap_with_spin_orbit_eV": 0.0, "states_at_fermi_level_with_spin_orbit_per_eV_per_atom": 0.47, "dimensions_of_bonding": 3, "is_polar": false, "nearest_neighbours_Å": {"Pt–S": 2.38, "La–S": 2.92}, "neighbours": {"La": "8 S at 2.92 Å [LaS₈ cube]", "Pt": "4 S at 2.38 Å [PtS₄ square]", "S": "3 Pt at 2.38 Å and 2 La at 2.92 Å"}, "shortest_distances_of_other_pairs_Å": {"Pt–Pt": 3.37, "La–Pt": 3.76}, "lowest_mixture_of_other_formulas": [{"formula": "PtS", "space_group": "P4_2/mmc", "share_of_atoms": 0.654, "formation_energy_eV_per_atom": -0.546, "structure_is_from": "the Materials Project"}, {"formula": "La2S3", "space_group": "Pnma", "share_of_atoms": 0.288, "formation_energy_eV_per_atom": -2.517, "structure_is_from": "the Materials Project"}, {"formula": "LaPt5", "space_group": "P6/mmm", "share_of_atoms": 0.058, "formation_energy_eV_per_atom": -0.83, "structure_is_from": "the Materials Project"}], "energy_above_that_mixture_meV_per_atom": 49}, "notes_on_the_results": {"notes": ["Through its 8 S, La shares edges with 12 Pt, and corners with 8 La. Through its 4 S, Pt shares edges with 4 La, and corners with 8 Pt (Pt–S–Pt 120°).", "The relaxed crystal is itself among the listed phases, one built by analogy with a form of LaPd₃S₄.", "No lower state came from starting with parallel spins."]}, "run_times": {"relaxation_and_ground_state": ["The learned potential PET-MAD, first guess at the structure, which DFT may not use (16 atoms): 9 s on 4 vCPUs (AMD EPYC).", "Our DFT code, r²SCAN single point, 5 runs (16 atoms): from 8 s (108 k-points, light settings) to 16 s (500 k-points) on 4 vCPUs, summing to 61 s.", "Our DFT code, r²SCAN relaxation (16 atoms, 128 k-points, 4 steps): 7 s on 16 vCPUs (AMD EPYC).", "Our DFT code, r²SCAN single point with band energies, 2 runs (16 atoms, 128 k-points, bands at 48 k-points): 8 to 9 s each on 16 vCPUs (AMD EPYC).", "Our DFT code, r²SCAN single point with density of states (16 atoms, 54 k-points, 432-point k-mesh for the density of states): 16 s on 4 vCPUs (AMD EPYC).", "Our DFT code, r²SCAN+SOC single point with density of states (16 atoms, 54 k-points, 432-point k-mesh for the density of states): 37 s on 16 vCPUs (Intel Xeon).", "Together these used 22 vCPU-minutes."]}}